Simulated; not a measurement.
{"formula": "La2Mg3Zn3Ge3", "space_group": "P-62m", "property": "optical response and colour of a metal", "method": {"name": "r²SCAN", "program": "dft", "known_error": "In our tests on 21 metals, its reflectance near 633 nm missed the measured one by 4 percentage points in the median, but by 19 to 28 in copper, TiN and AuAl₂, and in an earlier test by 38 in VN."}, "notes": ["The spectrum is that of independent particles, without local fields or spin–orbit coupling. The free electrons' damping isn't calculated, but taken as 0.1 eV. The transitions between bands are smeared by 0.1 eV, and their lifetimes, which would smooth peaks and dips, are left out.", "A reflectance is a flat surface's at normal incidence, and the colour is that of its mirror reflection in daylight. They and ε are means over polarisations. The film is free-standing and has that mean ε, and the sunlight is AM1.5G. The sphere is far smaller than the wavelength, and a value for a range is a mean over photon energy. The dip is the lowest clear local minimum from 390 to 750 nm, and its place is only rough.", "r²SCAN misplaces the f levels of La, so the transitions from or to them are unreliable."], "caution": "Some of these results are doubtful; see the notes after them.", "values": {"unscreened_plasma_energy_of_free_electrons_eV": null, "polarisation_of_plasmon_and_onset": "none, as they are those of the mean ε", "lowest_plasmon_eV": null, "interband_onset_eV": null, "reflectance_percent": {"450 nm": 53, "550 nm": 60, "633 nm": 58, "650 nm": 57}, "permittivity_at_633_nm": {"ε1": 17, "ε2": 34}, "dip_in_reflectance": {"wavelength_nm": 420, "reflectance_percent": 53}, "interband_ε2": {"0.5 eV": 5.7, "0.75 eV": 7.5, "1 eV": 15, "1.25 eV": 20, "1.5 eV": 25, "2 eV": 34, "3 eV": 21, "5 eV": 7.8}, "colour_CIELAB": {"L*": 81, "a*": -2, "b*": 4, "C*": 5}, "sunlight_absorbed_by_an_opaque_piece_percent": 46, "daylight_through_a_10_nm_film_percent": 13, "width_of_hyperbolic_range_eV": 0.0, "absorption_of_a_small_sphere_in_water_um2_per_um3": {"400 to 700 nm": 9.7, "700 to 1350 nm": 2.3}, "mean_interband_ε2_from_800_to_2500_nm": 16}, "structure": {"cell": {"a": 7.947, "c": 4.172}, "sites": [["La", "2c", "1/3", "2/3", 0], ["Mg", "3g", 0.2765, 0, 0.5], ["Zn", "3f", 0.8095, 0, 0], ["Ge", "3g", 0.6161, 0, 0.5]], "relaxed_in": "r²SCAN", "starting_structure": "a calculated one, made by putting other elements into a structure from the Materials Project or the Crystallography Open Database and relaxing it with the learned potential PET-OMat"}, "ground_state": {"method": "r²SCAN", "program": "dft", "energy_above_hull_meV_per_atom": 0, "magnetic_order": "none"}, "notes_on_the_results": {"notes": ["In this method it is a semimetal, whose few free carriers depend on how the Fermi level is smeared. Their plasma energy comes out about 1.1 eV (1.0 across c and 1.2 along c), which is too rough to count as a value, and the plasmon gets none either.", "Up to 8 eV, the mean ε₂ of the transitions between bands has a local peak of 34 at 2.0 eV. It is already over 1 at 0.3 eV, the lowest energy that is looked at, so no onset is given.", "At 633 nm, depending on the polarisation, it reflects 57% across c and 60% along c, a contrast of 4 points by the unrounded values.", "The absorption of a small sphere of it in water has no strong, clear peak between 0.5 and 5 eV, but rises to 66 μm² per μm³ by 5 eV. The sphere's plasmon needs ε₁ near −3.5 and a small ε₂.", "From 2.29 eV to 2.66 eV, ε₁ is negative for one polarisation and positive for another, and that is the widest of several such stretches. But to count as hyperbolic it has to be larger in size than ε₂ in both, and no such range is 0.05 eV wide. Within that stretch it comes nearest at 2.44 eV, where ε is 2.1 + 23i across c and −3.8 + 27i along c."]}, "run_times": {"this_property": ["r²SCAN single point with independent-particle optics (11 atoms, 396 k-points, 156 bands, k·p interpolation between the k-points): 2.1 min on 4 vCPUs (AMD EPYC)."]}}